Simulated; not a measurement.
{"formula": "CsNaS", "space_group": "P4/nmm", "property": "band gap", "method": {"name": "HSE06, without phonons or spin–orbit coupling, but for the values that name the coupling", "program": "dft", "known_error": "In our tests on 150 semiconductors to which it gave 1 to 4 eV, HSE06 missed the measured gap by 0.3 eV on average, and was up to about 1 eV too narrow in ionic ones."}, "caution": "The crystal's structure or ground state is in some doubt; see the notes after the results.", "values": {"band_gap_eV": 3.61, "gap_type": "indirect", "valence_top_at": "Z", "conduction_bottom_at": "Γ", "least_direct_gap_eV": 3.73, "least_direct_gap_at": "Γ", "band_gap_with_spin_orbit_eV": 3.57}, "structure": {"origin_choice": 2, "cell": {"a": 4.763, "c": 7.806}, "sites": [["Cs", "2c", 0.25, 0.25, 0.3523], ["Na", "2a", 0.75, 0.25, 0], ["S", "2c", 0.25, 0.25, 0.8078]], "relaxed_in": "r²SCAN+rVV10", "starting_structure": "a measured one from the Crystallography Open Database"}, "ground_state": {"method": "r²SCAN+rVV10", "program": "dft", "energy_above_hull_meV_per_atom": 0, "band_gap_eV": 2.97, "magnetic_order": "none"}, "notes_on_the_results": {"notes": ["The gap with spin–orbit coupling is HSE06's, less the 0.04 eV that the coupling takes from the gap in r²SCAN on this structure.", "The remaining notes are on the crystal's structure and ground state.", "Learned potentials relaxed some other structures of this formula and put them higher, and DFT didn't calculate them, so one may still be lower."]}, "run_times": {"this_property": ["HSE06 single point with band energies (6 atoms, 75 k-points, bands at 7 k-points): 15 s on 16 vCPUs (AMD EPYC).", "r²SCAN single point, 2 runs (6 atoms): 5 s (75 k-points) and 6 s (216 k-points) on 4 vCPUs (AMD EPYC).", "r²SCAN single point with band energies, 4 runs (6 atoms, 75 k-points): from 4 s (bands at 14 k-points) to 7 s (bands at 59 k-points) on 4 vCPUs (AMD EPYC), summing to 19 s.", "r²SCAN+SOC single point with band energies (6 atoms, 75 k-points, with a search for the band edges over many further k-points): 6 s on 16 vCPUs (AMD EPYC).", "Together these used 7.6 vCPU-minutes.", "Of these, the runs added for a study of the band edges with spin–orbit coupling (methods run: r²SCAN, r²SCAN+SOC) used 3.6 vCPU-minutes.", "A calculation may also rest on runs that weren't added for it."]}}